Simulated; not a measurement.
{"formula": "Ag5TeS6", "space_group": "C2/m", "property": "plasma frequency and Fermi velocity", "method": {"name": "r²SCAN", "program": "The DFT code and BoltzTraP2 26.3.1", "known_error": "In our tests on 28 metals, its plasma frequencies missed the measured ones by 13% in the median and were mostly too high, most of all in the magnets Fe and FeSn, at 1.7 and 2.6 times the measured."}, "notes": ["BoltzTraP2 interpolated the bands from 1880 irreducible k-points. The sums over the Fermi surface are at 300 K, without spin–orbit coupling. The plasma frequency is Drude's, unscreened. All electrons are taken to have one mean free path λ, which isn't calculated. Correlations that make electrons heavier are left out."], "values": {"plasma_frequency_eV": 3.19, "rms_fermi_velocity_1e5_m_per_s": 3.58, "resistivity_times_mean_free_path_1e-16_ohm_m2": 18.4, "lowest_plasma_frequency_eV": 2.72, "highest_plasma_frequency_eV": 3.47, "resistivity_times_mean_free_path_along_best_axis_1e-16_ohm_m2": 15.8, "resistivity_times_mean_free_path_along_worst_axis_1e-16_ohm_m2": 22.9}, "structure": {"cell": {"a": 6.673, "b": 11.27, "c": 6.605, "beta": 110.75}, "sites": [["Ag", "2a", 0, 0, 0], ["Ag", "4g", 0, 0.341, 0], ["Ag", "4h", 0, 0.1709, 0.5], ["Te", "2d", 0, 0.5, 0.5], ["S", "4i", 0.2353, 0, 0.7203], ["S", "8j", 0.2278, 0.3348, 0.7645]], "relaxed_in": "r²SCAN", "starting_structure": "a calculated one from the Alexandria database"}, "ground_state": {"method": "r²SCAN", "program": "dft", "energy_above_hull_meV_per_atom": 60, "magnetic_order": "none"}, "notes_on_the_results": {"notes": ["The plasma frequency is 3.47 eV at 3° from [101], 3.31 along b and 2.72 at 4° from [10−1], with a root mean square of 3.19. On their own k-mesh, these sums have 0.59 states per eV and atom at the Fermi level.", "The resistivity times λ is 15.8 × 10⁻¹⁶ Ω m² at 4° from [101], 17.8 along b and 22.9 at 4° from [10−1], with a harmonic mean of 18.4."]}, "run_times": {"this_property": ["r²SCAN single point with band energies, 8 runs (12 atoms, 6×6×6 k-mesh): from 22 s (bands at 94 k-points) to 63 s (bands at 940 k-points) on 16 vCPUs (Intel Xeon), summing to 4.8 min.", "BoltzTraP2, band interpolation and Boltzmann transport, 4 runs (12 atoms, 4 bands): from 3 s (94 irreducible k-points) to 16 s (1,880 irreducible k-points) on 4 vCPUs (AMD EPYC), summing to 27 s.", "Together these used 79 vCPU-minutes."]}}